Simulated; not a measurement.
{"step": "HfNCl* → HfN* + Cl*", "face": "HfN(100)", "about": "Part of a network of reactions for the thermal atomic layer deposition of HfN on itself. The slab was cut from the crystal at rev-vdW-DF2's lattice (a = 4.529 Å), and is 6.9 Å thick, with its lowest 50% of atoms held and Hf and N outermost. In rev-vdW-DF2 it had the lowest surface energy of 6 endings with the film's own formula, of 6 low-index faces that aren't polar, each in its smallest cell. In rev-vdW-DF2's tests of this slab with Cl, CO and an adatom, a finer k-mesh than the energies' moved an energy of adsorption by up to 0.02 eV (1.1%), a wider cell (where the site was the same) by 0.01 eV (0.6%), and more held layers by 0.07 eV (3.0%), where the percentages are of those energies' mean size. Its low work function can bring the program's warning of density in the vacuum, but 7.5 Å more vacuum moved the energies of NH₃, NH₂ and Br by at most 0.001 eV (0.1% of their binding). Vibrations are taken on a rigid slab, so by the reduced mass the stretch of a bond to one of its N, other than H's, can be a quarter or more too low.", "method": "Plane-wave PAW DFT in our DFT code. rev-vdW-DF2 made the structures and vibrations, from starts that learned potentials proposed, and r²SCAN+rVV10, optB88-vdW and RPBE are single points on those structures. optB88-vdW is close kin to rev-vdW-DF2, so their agreement shows little, and RPBE has no dispersion, so it binds large fragments too weakly. A star marks what is adsorbed. Each fragment is alone in its cell on a clean face, where a film that grows is crowded and rough. Energies are electronic, with no zero-point energy unless they say so. The slab is Hf40N40, with its lowest 40 atoms held, in a cell of 1.03 nm² by 22.5 Å, with a dipole correction. Its k-mesh is 2×2 shifted for structures and 3×3 for energies, which are extrapolated from a Gaussian smearing of 0.2 eV. Each energy had a search for lower electronic states. rev-vdW-DF2's also tested for a magnet, and the other methods have spin only where it found one. Wavenumbers are with the slab held still, so by the reduced mass the stretch of a bond to one of its atoms is too low, by up to about half where that atom is much the lighter. Reactants and products are each at their lowest found, and apart, from runs that aren't among those timed here. Atoms count as bonded within 1.22 times the sum of their covalent radii plus 0.1 Å, and hollows of different stacking aren't told apart.", "search": "The learned potential PET-MAD began 18 scans and 40 guesses with the bonds half made, and refined the lowest, which it also tried at 24 other places. Another learned potential climbed from 32 copies of the lowest tops. DFT tried 2 of the lowest paths, and a lower one may exist. Moves between sites and conformers are taken to be faster than the step. One calculator jumped between all these structures, which is the likely cause of any warning on its trajectory's energy.", "known_errors": ["Against 15 barriers of small molecules on Ru, Rh, Ir and NiAl, derived from measurements (three are those of functionals that match molecular beams, one of them RPBE), the mean absolute error was 0.41 eV (46% of the mean size) in rev-vdW-DF2, 0.50 (55%) in r²SCAN+rVV10, 0.35 (39%) in optB88-vdW and 0.16 (18%) in RPBE. On average rev-vdW-DF2 put the 7 from the gas 0.56 eV (77%) too low, the 5 splittings on the surface 0.29 eV (31%) too low and the 3 recombinations 0.28 eV (22%) too high. In rev-vdW-DF2, 29 differences between them of over 0.2 eV (0.87 on average) were 58% off, and 86% had the right sign. So rev-vdW-DF2 missed our pass mark (0.2 eV and 25%, with differences under 50% off and 85% right in sign). RPBE met it. Trends between faces are barely tested. No measured case had a halogen, a precursor or a large ligand, or was on Mo or a silicide.", "In all 26 whole reactions that were checked against tabulated enthalpies (of metal halides, carbonyls and RuO₄), all four methods put the way from the gaseous precursor to the film too far uphill, by a mean 1.6 to 1.9 eV a molecule (47% to 57% of the mean size). Their spread doesn't show this error, and how it's shared among the steps is unknown.", "A random 162 steps were searched again on PET-MAD alone, about three times as hard and from another seed. In rev-vdW-DF2 its top was over 0.1 eV lower (about 14% of a typical barrier) in 24, and that much higher in 11. Only 10 of the lower ones were converged saddles that lead to the products, and those were at most 0.5 eV lower.", "As a test of the program alone, VASP made r²SCAN+rVV10 single points on the same structures for 1099 steps of smaller fragments without spin. Its barriers differed from our DFT code's by a mean 0.004 eV (0.6% of their mean size), and by at most 0.03."], "outcome": "The top is a saddle that was converged on DFT's forces, with a negative curvature along its mode. DFT relaxations from its two sides gave the structures before and after it. Those could stop at 0.05 eV/Å, so either may be a shelf and no true minimum.", "top_above_the_reactants_eV": {"rev-vdW-DF2": 0.65, "r²SCAN+rVV10": 0.73, "optB88-vdW": 0.63, "RPBE": 0.66, "range": "0.10 eV, 15% of their mean size (0.10 eV without RPBE)"}, "reaction_energy_eV": {"rev-vdW-DF2": 0.38, "r²SCAN+rVV10": 0.43, "optB88-vdW": 0.36, "RPBE": 0.26, "range": "0.17 eV, 48% of their mean size (0.07 eV without RPBE)", "signs": "agree"}, "rates": {"about": "By transition-state theory, at kT/h over the highest in free energy of the top and the two sides, with no tunnelling, diffusion or count of equivalent paths. Where two fragments meet, a constant is per site, and is to be multiplied by both coverages. The adsorbate's atoms vibrate harmonically on a rigid slab, with imaginary modes and those under 50 cm⁻¹ raised to that, which understates the entropy of what is loosely bound.", "°C": [200, 300, 400], "forward": {"rev-vdW-DF2_zero_point_change_to_the_top_eV": -0.01, "rev-vdW-DF2_prefactor_over_the_top_at_300_°C_per_s": "2.7e+12", "log10_rate_constant_per_s": {"rev-vdW-DF2": [5.6, 6.8, 7.6], "r²SCAN+rVV10": [4.7, 6.0, 7.0], "optB88-vdW": [5.7, 6.9, 7.7], "RPBE": [5.5, 6.7, 7.6], "range": [1.0, 0.9, 0.7], "range_without_RPBE": [1.0, 0.9, 0.7]}}, "backward": {"rev-vdW-DF2_zero_point_change_to_the_top_eV": 0.0, "rev-vdW-DF2_prefactor_over_the_top_at_300_°C_per_s": "1.3e+12", "log10_rate_constant_per_s": {"rev-vdW-DF2": [9.3, 9.8, 10.2], "r²SCAN+rVV10": [8.9, 9.4, 9.8], "optB88-vdW": [9.2, 9.7, 10.1], "RPBE": [7.8, 8.6, 9.1], "range": [1.5, 1.2, 1.1], "range_without_RPBE": [0.4, 0.4, 0.4]}}}, "in_rev-vdW-DF2": {"apart": {"HfNCl*": "Hf to 4 Hf and 1 N; Cl to 1 Hf; N to 1 Hf", "HfN*": "Hf to 4 Hf and 1 N; N to 1 Hf", "Cl*": "Cl to 1 Hf"}, "along_the_path": {"before": {"eV_against_the_top_on_the_structures_mesh": -0.62, "parting_Hf1–Cl2_Å": 2.59, "bonded": "Hf to 4 Hf and 1 N; Cl to 1 Hf; N to 1 Hf"}, "top": {"eV_against_the_top_on_the_structures_mesh": 0.0, "parting_Hf1–Cl2_Å": 3.82, "bonded": "Hf to 4 Hf and 1 N; Cl to 2 Hf; N to 1 Hf"}, "after": {"eV_against_the_top_on_the_structures_mesh": -0.16, "parting_Hf1–Cl2_Å": 5.09, "bonded": "Hf to 4 Hf and 1 N; Cl to 1 Hf; N to 1 Hf"}}, "at_the_top": {"bonds_to_the_slab_Å": {"Hf1–N(s)": [2.11], "Hf1–Hf(s)": [2.99, 3.13, 3.22, 3.23], "Cl2–Hf(s)": [2.67, 2.92], "N3–Hf(s)": [1.99]}, "own_bonds_Å": {"Hf1–N3": 1.87}, "bader_charge_e": -1.1, "bader_charges_e": {"Hf1": 1.06, "Cl2": -0.75, "N3": -1.41}, "work_function_eV": {"clean": 2.87, "with_it": 3.81}, "d_band_centre_of_the_bonded_atoms_when_clean_eV": 1.44, "largest_move_of_a_slab_atom_Å": 0.34, "wavenumbers_cm-1": "22i 63 100 119 156 173 207 600 758", "structure_Å": "Hf1 0.00 0.00 2.11; Cl2 2.71 2.69 2.30; N3 -0.91 -1.64 2.14; Hf(s) 1.04 2.17 -0.04; Hf(s) 2.05 -0.97 -0.06; Hf(s) -2.10 1.14 -0.04; Hf(s) -1.09 -2.01 0.19; N(s) -0.03 0.08 0.00; Hf(s) 3.98 3.10 -0.01"}}, "run_times": ["a search for a fragment's poses with the learned potential PET-MAD (83 atoms): 232 s on 16 vCPUs (Intel Xeon).", "a search for a step's saddles with the learned potential PET-MAD (83 atoms): 300 s on 16 vCPUs (AMD EPYC).", "rev-vdW-DF2 search for a saddle and its ends in our DFT code, with the learned potential PET-MAD choosing the steps (83 atoms): 802 s on 16 vCPUs (Intel Xeon).", "rev-vdW-DF2 relaxation of a slab in our DFT code (80 atoms): 41 s on 16 vCPUs (AMD EPYC).", "rev-vdW-DF2 single point on a slab in our DFT code, with a search for lower electronic states, 3 runs (80 to 83 atoms): 29 to 503 s each on 16 vCPUs (AMD EPYC).", "r²SCAN+rVV10 single point on a slab in our DFT code, with a search for lower electronic states, 2 runs (80 to 83 atoms): 347 to 399 s each on 16 vCPUs (Intel Xeon).", "optB88-vdW single point on a slab in our DFT code, with a search for lower electronic states, 2 runs (80 to 83 atoms): 115 to 164 s each on 16 vCPUs (AMD EPYC, Intel Xeon).", "RPBE single point on a slab in our DFT code, with a search for lower electronic states, 2 runs (80 to 83 atoms): 51 to 112 s each on 16 vCPUs (AMD EPYC, Intel Xeon).", "searches for saddles and their ends with a learned potential, and not DFT (83 atoms): 25 s on one shared H100.", "rev-vdW-DF2 force constants of an adsorbate by finite differences in our DFT code (83 atoms): 412 s on 16 vCPUs (Intel Xeon)."]}